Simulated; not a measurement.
{"step": "HfCpCl2* → HfCl2* + (Cp)*", "abbreviations": {"Cp": "cyclopentadienyl, C5H5"}, "face": "HfN(100)", "about": "Part of a network of reactions for the thermal atomic layer deposition of HfN on itself. The slab was cut from the crystal at rev-vdW-DF2's lattice (a = 4.529 Å), and is 6.9 Å thick, with its lowest 50% of atoms held and Hf and N outermost. In rev-vdW-DF2 it had the lowest surface energy of 6 endings with the film's own formula, of 6 low-index faces that aren't polar, each in its smallest cell. In rev-vdW-DF2's tests of this slab with Cl, CO and an adatom, a finer k-mesh than the energies' moved an energy of adsorption by up to 0.02 eV (1.1%), a wider cell (where the site was the same) by 0.01 eV (0.6%), and more held layers by 0.07 eV (3.0%), where the percentages are of those energies' mean size. Its low work function can bring the program's warning of density in the vacuum, but 7.5 Å more vacuum moved the energies of NH₃, NH₂ and Br by at most 0.001 eV (0.1% of their binding). Vibrations are taken on a rigid slab, so by the reduced mass the stretch of a bond to one of its N, other than H's, can be a quarter or more too low.", "method": "Plane-wave PAW DFT in our DFT code. rev-vdW-DF2 made the structures and vibrations, from starts that learned potentials proposed, and r²SCAN+rVV10, optB88-vdW and RPBE are single points on those structures. optB88-vdW is close kin to rev-vdW-DF2, so their agreement shows little, and RPBE has no dispersion, so it binds large fragments too weakly. A star marks what is adsorbed. Each fragment is alone in its cell on a clean face, where a film that grows is crowded and rough. Energies are electronic, with no zero-point energy unless they say so. The slab is Hf40N40, with its lowest 40 atoms held, in a cell of 1.03 nm² by 25 Å, with a dipole correction. Its k-mesh is 2×2 shifted for structures and 3×3 for energies, which are extrapolated from a Gaussian smearing of 0.2 eV. Each energy had a search for lower electronic states. rev-vdW-DF2's also tested for a magnet, and the other methods have spin only where it found one. Wavenumbers are with the slab held still, so by the reduced mass the stretch of a bond to one of its atoms is too low, by up to about half where that atom is much the lighter. Reactants and products are each at their lowest found, and apart, from runs that aren't among those timed here. Atoms count as bonded within 1.22 times the sum of their covalent radii plus 0.1 Å, and hollows of different stacking aren't told apart.", "search": "The learned potential PET-MAD began 32 scans, and refined the lowest. Another learned potential climbed from 32 copies of the lowest tops. DFT tried 1 of the lowest paths, and a lower one may exist. Moves between sites and conformers are taken to be faster than the step. One calculator jumped between all these structures, which is the likely cause of any warning on its trajectory's energy.", "known_errors": ["Against 15 barriers of small molecules on Ru, Rh, Ir and NiAl, derived from measurements (three are those of functionals that match molecular beams, one of them RPBE), the mean absolute error was 0.41 eV (46% of the mean size) in rev-vdW-DF2, 0.50 (55%) in r²SCAN+rVV10, 0.35 (39%) in optB88-vdW and 0.16 (18%) in RPBE. On average rev-vdW-DF2 put the 7 from the gas 0.56 eV (77%) too low, the 5 splittings on the surface 0.29 eV (31%) too low and the 3 recombinations 0.28 eV (22%) too high. In rev-vdW-DF2, 29 differences between them of over 0.2 eV (0.87 on average) were 58% off, and 86% had the right sign. So rev-vdW-DF2 missed our pass mark (0.2 eV and 25%, with differences under 50% off and 85% right in sign). RPBE met it. Trends between faces are barely tested. No measured case had a halogen, a precursor or a large ligand, or was on Mo or a silicide.", "In all 26 whole reactions that were checked against tabulated enthalpies (of metal halides, carbonyls and RuO₄), all four methods put the way from the gaseous precursor to the film too far uphill, by a mean 1.6 to 1.9 eV a molecule (47% to 57% of the mean size). Their spread doesn't show this error, and how it's shared among the steps is unknown.", "A random 162 steps were searched again on PET-MAD alone, about three times as hard and from another seed. In rev-vdW-DF2 its top was over 0.1 eV lower (about 14% of a typical barrier) in 24, and that much higher in 11. Only 10 of the lower ones were converged saddles that lead to the products, and those were at most 0.5 eV lower.", "As a test of the program alone, VASP made r²SCAN+rVV10 single points on the same structures for 1099 steps of smaller fragments without spin. Its barriers differed from our DFT code's by a mean 0.004 eV (0.6% of their mean size), and by at most 0.03."], "outcome": "The top is a saddle that was converged on DFT's forces, with a negative curvature along its mode. DFT relaxations from its two sides gave the structures before and after it. Those could stop at 0.05 eV/Å, so either may be a shelf and no true minimum. It's the highest point of a path of several stages, not all of which DFT followed.", "top_above_the_reactants_eV": {"rev-vdW-DF2": 1.34, "r²SCAN+rVV10": 1.34, "optB88-vdW": 1.24, "RPBE": 1.44, "range": "0.20 eV, 15% of their mean size (0.10 eV without RPBE)"}, "reaction_energy_eV": {"rev-vdW-DF2": 0.35, "r²SCAN+rVV10": 0.29, "optB88-vdW": 0.25, "RPBE": 0.53, "range": "0.28 eV, 79% of their mean size (0.10 eV without RPBE)", "signs": "agree"}, "rates": {"about": "By transition-state theory, at kT/h over the highest in free energy of the top and the two sides, with no tunnelling, diffusion or count of equivalent paths. Where two fragments meet, a constant is per site, and is to be multiplied by both coverages. The adsorbate's atoms vibrate harmonically on a rigid slab, with imaginary modes and those under 50 cm⁻¹ raised to that, which understates the entropy of what is loosely bound.", "°C": [200, 300, 400], "forward": {"rev-vdW-DF2_zero_point_change_to_the_top_eV": -0.05, "rev-vdW-DF2_prefactor_over_the_top_at_300_°C_per_s": "3.4e+12", "log10_rate_constant_per_s": {"rev-vdW-DF2": [-1.3, 1.1, 2.9], "r²SCAN+rVV10": [-1.3, 1.2, 2.9], "optB88-vdW": [-0.2, 2.1, 3.6], "RPBE": [-2.4, 0.3, 2.1], "range": [2.2, 1.8, 1.5], "range_without_RPBE": [1.1, 1.0, 0.7]}}, "backward": {"rev-vdW-DF2_zero_point_change_to_the_top_eV": -0.01, "rev-vdW-DF2_prefactor_over_the_top_at_300_°C_per_s": "1.3e+12", "log10_rate_constant_per_s": {"rev-vdW-DF2": [1.6, 3.5, 4.8], "r²SCAN+rVV10": [1.0, 2.9, 4.3], "optB88-vdW": [1.7, 3.5, 4.8], "RPBE": [2.4, 4.1, 5.3], "range": [1.4, 1.2, 1.0], "range_without_RPBE": [0.7, 0.6, 0.5]}}}, "in_rev-vdW-DF2": {"apart": {"HfCpCl2*": "Hf to 4 Hf and 1 N; Cl to 1 Hf (×2)", "HfCl2*": "Hf to 4 Hf and 1 N; Cl to 1 Hf (×2)", "(Cp)*": "C to 1 Hf (×2)"}, "along_the_path": {"before": {"eV_against_the_top_on_the_structures_mesh": -0.14, "parting_Hf1–C10_Å": 2.43, "bonded": "Hf to 4 Hf and 1 N; C to 1 Hf; Cl to 1 Hf (×2)"}, "top": {"eV_against_the_top_on_the_structures_mesh": 0.0, "parting_Hf1–C10_Å": 2.89, "bonded": "Hf to 4 Hf and 1 N; C to 1 Hf (×2); Cl to 1 Hf (×2)"}, "after": {"eV_against_the_top_on_the_structures_mesh": -0.18, "parting_Hf1–C10_Å": 3.76, "bonded": "Hf to 4 Hf and 1 N; C to 1 Hf (×2); Cl to 1 Hf (×2)"}}, "at_the_top": {"bonds_to_the_slab_Å": {"Hf1–N(s)": [2.07], "Hf1–Hf(s)": [3.07, 3.1, 3.12, 3.16], "C6–Hf(s)": [2.6], "C8–Hf(s)": [2.84], "Cl12–Hf(s)": [2.61], "Cl13–Hf(s)": [2.66]}, "own_bonds_Å": {"C2–C4": 1.4, "C4–C6": 1.42, "C6–C8": 1.44, "C2–C10": 1.41, "C8–C10": 1.42, "Hf1–Cl12": 2.48, "Hf1–Cl13": 2.47}, "bader_charge_e": -0.81, "bader_charges_e": {"Hf1": 1.27, "C2": -0.03, "C4": -0.07, "C6": -0.23, "C8": -0.17, "C10": -0.15, "Cl12": -0.71, "Cl13": -0.72}, "work_function_eV": {"clean": 2.87, "with_it": 3.63}, "d_band_centre_of_the_bonded_atoms_when_clean_eV": 1.44, "largest_move_of_a_slab_atom_Å": 0.17, "wavenumbers_cm-1": "46i 55 63 76 86 95 105 135 158 164 170 189 207 270 280 589 591 660 700 732 755 815 847 866 962 988 1024 1053 1113 1211 1320 1343 1409 1421 2972 3022 3064 3106 3133", "structure_Å": "Hf1 0.00 0.00 2.04; C2 0.63 -3.15 3.94; H3 1.42 -2.83 4.62; C4 0.58 -4.37 3.26; H5 1.30 -5.19 3.35; C6 -0.58 -4.38 2.44; H7 -1.11 -5.31 2.17; C8 -1.26 -3.13 2.64; H9 -2.32 -2.94 2.41; C10 -0.51 -2.38 3.58; H11 -0.86 -1.49 4.11; Cl12 2.30 -0.80 2.53; Cl13 -2.19 0.98 2.63; Hf(s) -2.14 1.06 -0.03; Hf(s) -1.09 -2.07 0.01; Hf(s) 0.96 2.14 -0.01; Hf(s) 2.01 -0.99 -0.06; N(s) -0.07 0.04 -0.03; Hf(s) -0.08 -5.00 -0.04"}}, "run_times": ["a search for a fragment's poses with the learned potential PET-MAD (93 atoms): 794 s on 16 vCPUs (Intel Xeon).", "a search for a step's saddles with the learned potential PET-MAD (93 atoms): 2,468 s on 16 vCPUs (Intel Xeon).", "rev-vdW-DF2 search for a saddle and its ends in our DFT code, with the learned potential PET-MAD choosing the steps, 2 runs (93 atoms): 579 to 701 s each on 16 vCPUs (AMD EPYC).", "rev-vdW-DF2 relaxation of a slab in our DFT code (80 atoms): 41 s on 16 vCPUs (AMD EPYC).", "rev-vdW-DF2 single point on a slab in our DFT code, with a search for lower electronic states, 3 runs (80 to 93 atoms): 50 to 2,262 s each on 16 vCPUs (AMD EPYC, Intel Xeon).", "r²SCAN+rVV10 single point on a slab in our DFT code, with a search for lower electronic states, 2 runs (80 to 93 atoms): 185 to 256 s each on 16 vCPUs (AMD EPYC, Intel Xeon).", "optB88-vdW single point on a slab in our DFT code, with a search for lower electronic states, 2 runs (80 to 93 atoms): 68 to 78 s each on 16 vCPUs (AMD EPYC).", "RPBE single point on a slab in our DFT code, with a search for lower electronic states, 2 runs (80 to 93 atoms): 60 to 252 s each on 16 vCPUs (AMD EPYC, Intel Xeon).", "searches for saddles and their ends with a learned potential, and not DFT (93 atoms): 29 s on one shared H100.", "rev-vdW-DF2 force constants of an adsorbate by finite differences in our DFT code, 3 runs (93 atoms): 528 to 1,254 s each on 16 vCPUs (AMD EPYC, Intel Xeon)."]}